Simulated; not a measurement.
{"formula": "Al5O6(BO3)", "space_group": "Cmc2_1", "property": "surface energy and band edges", "of": {"face": "(1 1 0)", "termination": "O (out of AlO2), with AlO (out of AlO2) at 0.53 Å and Al at 0.94 Å beneath it as cut"}, "method": {"name": "r²SCAN on a slab, with HSE06 for the band edges that are marked so", "program": "dft", "known_error": "In our tests on ten faces, ionisation energies were on average 0.4 eV off in HSE06 and 0.8 in r²SCAN, and up to 1.1 and 1.7 too low (MgO), and seven faces' affinities 0.3 and 0.4 eV off on average, and up to 0.9 and 1.2; the surface energy is untested."}, "notes": ["The band edges are the crystal's own, and leave out the face's states in the gap.", "The cut isn't flat, but goes round some atoms.", "The cut breaks 13.0 Al–O (1.73 to 1.91 Å) bonds per nm², for the two new faces together.", "The slab is bare and stoichiometric. A learned potential (PET-OMat) chose its cut and starting positions, from which r²SCAN relaxed it, with its middle held. A reconstruction may have been missed.", "The remaining notes are on the crystal's structure and ground state.", "The gap in r²SCAN is typically 20 to 30% too narrow, by our tests."], "structure": {"cell": {"a": 5.678, "b": 14.997, "c": 7.698}, "sites": [["Al", "4a", 0, 0.0563, 0.0001], ["Al", "4a", 0, 0.2031, 0.3508], ["Al", "4a", 0, 0.2444, 0], ["Al", "8b", 0.248, 0.116, 0.6844], ["B", "4a", 0, 0.4847, 0.4623], ["O", "4a", 0, 0.0456, 0.6115], ["O", "4a", 0, 0.1478, 0.1473], ["O", "4a", 0, 0.1695, 0.8161], ["O", "4a", 0, 0.3088, 0.2489], ["O", "4a", 0, 0.4536, 0.0911], ["O", "8b", 0.2104, 0.4523, 0.398], ["O", "8b", 0.2428, 0.1903, 0.4843]], "relaxed_in": "r²SCAN", "starting_structure": "a calculated one from the Materials Project", "slab": {"atoms": 90, "thickness_A": 15.9, "surface_cell": {"a": 7.7, "b": 8.02, "gamma": 90.0}}}, "values": {"surface_energy_J_per_m2": 2.02, "ionisation_energy_eV": 8.36, "electron_affinity_eV": 2.74, "ionisation_energy_hse06_eV": 9.19, "electron_affinity_hse06_eV": 2.39, "gap_at_face_eV": 3.29, "filled_surface_states_above_valence_top_eV": 1.74, "empty_surface_states_below_conduction_bottom_eV": 0.59, "tensile_surface_stress_averaged_over_directions_N_per_m": 0.2, "outer_atoms_move_out_from_slab_middle_A": {"O": -0.01}}, "ground_state": {"method": "r²SCAN", "program": "dft", "energy_above_hull_meV_per_atom": 0, "magnetic_order": "none"}, "notes_on_the_results": {"notes": ["Another cut of this face gives 1.98 J/m²."]}, "run_times": {"this_property": ["The learned potential PET-OMat, first guess at the structure, which DFT may not use (30 atoms): 11 s on 4 vCPUs (Intel Xeon).", "The learned potential PET-OMat, screening and relaxations of candidate slabs, 6 runs: from 2.3 min (at most 128 atoms, 1 face) to 15 min (at most 128 atoms, 12 faces) on 16 vCPUs, summing to 43 min.", "r²SCAN single point, 13 runs: from 21 s (60 atoms, 9 k-points, cell with vacuum) to 5.6 min (150 atoms, 40 k-points, cell with vacuum) on 16 vCPUs (AMD EPYC), summing to 19 min.", "r²SCAN single point, 9 runs: from 13 s (30 atoms, 48 k-points) to 11 min (30 atoms, 760 k-points) on 4 vCPUs, summing to 15 min.", "r²SCAN single point (30 atoms, 900 k-points): 4 s on one H100 GPU.", "r²SCAN relaxation in a fixed cell, 6 runs (cell with vacuum): from 25 s (90 atoms, 6 k-points, 7 steps) to 51 s (60 atoms, 6 k-points, 12 steps) on 16 vCPUs (AMD EPYC), summing to 3.6 min.", "r²SCAN single point with band energies, 3 runs (90 atoms, cell with vacuum): from 46 s (9 k-points, bands at 16 k-points) to 66 s (12 k-points, bands at 22 k-points) on 16 vCPUs (AMD EPYC), summing to 2.7 min.", "r²SCAN single point with band energies (30 atoms, 36 k-points, bands at 1 k-point): 18 s on 4 vCPUs (AMD EPYC).", "HSE06 single point with band energies (30 atoms, 36 k-points, bands at 1 k-point): 36 s on 16 vCPUs (AMD EPYC).", "HSE06 single point, 3 runs (60 atoms, cell with vacuum): from 7.0 min (4 k-points) to 8.6 min (6 k-points) on 16 vCPUs (AMD EPYC), summing to 23 min.", "Together these used 26 vCPU-hours and 4 s of an H100.", "These runs were for 6 cuts of its faces together."]}}